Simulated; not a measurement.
{"formula": "Y2SiSe", "space_group": "I4_1/amd", "property": "electric field gradients and quadrupole couplings", "method": {"name": "r²SCAN", "program": "dft", "known_error": "In our tests on 74 crystals, 83 quadrupole couplings of various elements lay typically 10% from the measured ones, and within 25% four times in five, though small ones can be far off."}, "notes": ["The gradients are for atoms at rest. Vzz is the tensor's principal value of largest size."], "caution": "Some of these results are doubtful; see the notes after them.", "structure": {"origin_choice": 2, "cell": {"a": 5.81, "c": 11.712}, "sites": [["Y", "8e", 0, 0.25, 0.1197], ["Si", "4a", 0, 0.75, 0.125], ["Se", "4b", 0, 0.25, 0.375]], "relaxed_in": "r²SCAN", "starting_structure": "a calculated one from the Alexandria database"}, "values": {"sites": {"Y": {"Vzz_1e21_V_per_m2": -5.49, "asymmetry": 0.84}, "Si": {"Vzz_1e21_V_per_m2": -0.66, "asymmetry": 0.0}, "Se": {"Vzz_1e21_V_per_m2": 2.69, "asymmetry": 0.0, "Vzz_axis": "along c (towards a neighbouring Y)"}}}, "ground_state": {"method": "r²SCAN", "program": "dft", "energy_above_hull_meV_per_atom": 12, "magnetic_order": "none"}, "notes_on_the_results": {"notes": ["By Löwdin's projections, Se's p orbital along the axis of Vzz holds 1.56 electrons, and the two across it 1.57 each on average. These counts move charge from anions to cations, so they compare only between sites with like neighbours, and to about 0.03 electron. In our tests an imbalance of under 0.2 electron followed the gradient poorly.", "At Y and Si, a coarser mesh of k-points may change the gradient by up to a quarter, or by 0.04 × 10²¹ V/m² where it is small.", "Where the asymmetry is near 1, Vzz's sign and axis say little."]}, "run_times": {"this_property": ["r²SCAN single point with electric field gradients (8 atoms, 2,025 k-points): 8 s on 16 vCPUs (AMD EPYC).", "r²SCAN single point with electric field gradients (8 atoms, 972 k-points): 16 s on 4 vCPUs (AMD EPYC).", "r²SCAN single point (8 atoms, 432 k-points): 15 s on 4 vCPUs (AMD EPYC).", "Together these used 4.2 vCPU-minutes."]}}